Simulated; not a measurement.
{"formula": "K2MgZr2S6", "space_group": "C2/m", "property": "refractive index and optical absorption", "method": {"name": "r²SCAN+rVV10 by independent particles, moved to HSE06's gap, without excitons, local fields, phonons or spin–orbit coupling", "program": "dft", "known_error": "In our tests on 54 crystals with direct gaps over 1.2 eV, it missed the refractive index measured below the gap by 3% on average, while Abbe numbers were about a quarter too high, and absorption near the edge was often only half the measured."}, "notes": ["The onsets share the error of HSE06's gap. In our tests on 150 semiconductors to which it gave 1 to 4 eV, HSE06 missed the measured gap by 0.3 eV on average, and was up to about 1 eV too narrow in ionic ones.", "Coordinates of k are in the reciprocal axes of the conventional cell.", "The remaining notes are on the crystal's structure and ground state.", "The gap in r²SCAN+rVV10 is typically 20 to 30% too narrow, by our tests."], "caution": "Some of these results are doubtful; see the notes after them.", "values": {"refractive_index_at_long_wavelengths": 2.36, "electronic_permittivity": 5.55, "refractive_index_at_589_nm": 2.56, "refractive_index_at_589_nm_by_polarisation": {"perpendicular to the ab plane": 2.33, "along a": 2.66, "along b": 2.66}, "birefringence_at_long_wavelengths": 0.219, "birefringence_at_589_nm": 0.329, "abbe_number": null, "onset_of_direct_absorption_at_1_per_μm_eV": 3.11, "onset_above_band_gap_eV": 0.63, "onset_of_direct_absorption_at_10_per_μm_eV": 3.21, "direct_absorption_at_589_nm_per_μm": 0, "efficiency_of_an_ideal_solar_cell_0.5_μm_thick_by_direct_absorption_percent": 2.9}, "structure": {"cell": {"a": 6.472, "b": 11.231, "c": 7.705, "beta": 105.94}, "sites": [["K", "4g", 0, 0.1643, 0], ["Mg", "2c", 0, 0, 0.5], ["Zr", "4h", 0, 0.3334, 0.5], ["S", "4i", 0.277, 0, 0.3071], ["S", "8j", 0.2329, 0.1696, 0.693]], "relaxed_in": "r²SCAN+rVV10", "starting_structure": "a calculated one from the Alexandria database"}, "ground_state": {"method": "r²SCAN+rVV10", "program": "dft", "energy_above_hull_meV_per_atom": 0, "magnetic_order": "none"}, "notes_on_the_results": {"notes": ["Every transition is moved up by 0.58 eV, which makes the least direct gap 2.94 eV, as in HSE06. The band gap in HSE06 is 2.48 eV, and without phonons nothing is absorbed between the two.", "The transition across r²SCAN+rVV10's least direct gap, at the zone-boundary point k = (0.5, 0.5, −0.5), is forbidden or nearly so: its Kane energy 2|p|²/m is under 0.01 eV. The first transition at that point whose mean Kane energy is 1 eV or more lies 0.67 eV higher.", "Some polarisation reaches 1 per μm at 3.08 eV, and at 3.18 eV all of them do, a spread of 0.10 eV. The first polarisation lies along b and the last perpendicular to the ab plane, 90° apart.", "Up to 10 eV, the mean ε₂, smoothed by 0.1 eV, has peaks of 8.7 at 3.5 eV, 6.9 at 6.1 eV and 5.3 at 8.3 eV.", "The mean index rises by 0.2048 from 656 to 486 nm, for an Abbe number of 7.6, which doesn't count, since with phonons the crystal would absorb some of that light across its indirect gap.", "Sunlight (AM1.5G) offers 6.5 mA/cm² above the band gap of 2.48 eV, of which a film 500 nm thick on a mirror, with no reflection at its front, absorbs 1.5 by direct transitions. With only the radiative loss of a perfect absorber with that gap, a film's efficiency would be 2.9%. With so indirect a gap a real film also absorbs with a phonon's help, as silicon does, and could be far more efficient."]}, "run_times": {"this_property": ["HSE06 single point with band energies (11 atoms, 36 k-points, bands at 5 k-points): 17 s on 16 vCPUs (AMD EPYC).", "r²SCAN+rVV10 single point with independent-particle optics (11 atoms, 80 k-points, 104 bands, k·p interpolation between the k-points): 39 s on 4 vCPUs (AMD EPYC).", "r²SCAN+rVV10 single point with independent-particle optics (11 atoms, 80 k-points, 1 k-point for the optics, 30 empty bands): 21 s on 4 vCPUs (AMD EPYC).", "Together these used 8.5 vCPU-minutes."]}}